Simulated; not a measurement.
{"formula": "Fe5Zn3", "space_group": "Cmmm", "property": "Bader charges", "method": {"name": "r²SCAN, with Bader's analysis of the density", "program": "our DFT code", "known_error": "In our tests on over 100 crystals, our DFT code's and VASP's mean charges of an element differed by 0.01 e in the median, and by about 0.3 e at most, in perchlorates, where our DFT code's match a calculation with all the electrons."}, "notes": ["A Bader charge is not an oxidation state: in a salt it's usually smaller, and in an alloy it also counts how the atoms share the space.", "Our own script averages the atoms' charges, and gives any maximum of the density on a bond between two like atoms of a non-metal or metalloid to those atoms.", "Electrons between the atoms, as in an electride, count as an atom's unless the density has a maximum there.", "The remaining notes are on the crystal's structure and ground state.", "r²SCAN puts the magnetic metals Cr, Fe and Co too low in energy beside many of their compounds, so one that has been made can seem unstable, most of all where that element is among its competing phases.", "r²SCAN can give a metal moments that are too large, or that the real one lacks, and can choose the wrong order."], "structure": {"cell": {"a": 7.532, "b": 7.38, "c": 3.553}, "sites": [["Fe", "2a", 0, 0, 0], ["Fe", "4e", 0.25, 0.25, 0], ["Fe", "4h", 0.2465, 0, 0.5], ["Zn", "2b", 0.5, 0, 0], ["Zn", "4j", 0, 0.2467, 0.5]], "relaxed_in": "r²SCAN", "starting_structure": "a calculated one from the Alexandria database"}, "values": {"mean_charges_e": {"Fe": 0.06, "Zn": -0.1}, "mean_basin_volumes_Å3": {"Fe": 12.2, "Zn": 12.6}}, "ground_state": {"method": "r²SCAN", "program": "our DFT code", "energy_above_hull_meV_per_atom": 21, "magnetic_order": "ferromagnetic"}, "run_times": {"this_property": ["Our DFT code, r²SCAN single point with Bader charges (8 atoms, 900 k-points, spin-polarised): 27 s on 16 vCPUs (AMD EPYC)."]}}